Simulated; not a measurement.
{"formula": "Ti2MnRu", "space_group": "P4/mmm", "property": "magnetic ground state among collinear orders", "method": {"name": "r²SCAN", "program": "dft", "known_error": "On metals of V to Ni other than oxides and halides in our tests, it told rightly whether a magnet has a net moment or is an antiferromagnet in 82 of 96, made strong magnets' net moments 14% too large on average, and gave moments to 13 of 22 that have no magnetic order. Its competing phases and elements may have used any of our builds. Put on one zero, their energies agreed within 0.13 meV per atom in nine of ten, but about one magnetic run in fifty ended in another state."}, "notes": ["The moments are spins alone, and a site's is that within a sphere whose radius is about 0.4 of its atom's shortest bond.", "Moments that are too large can reverse the polarisation's sign, as they do in iron.", "In our tests r²SCAN made most magnetic metals' net moments too large, a few by over half. A weak moment can be several times too large, and even a large one may not be real."], "caution": "Some of these results are doubtful; see the notes after them.", "structure": {"cell": {"a": 3.03, "c": 6.096}, "sites": [["Ti", "2g", 0, 0, 0.2469], ["Mn", "1c", 0.5, 0.5, 0], ["Ru", "1d", 0.5, 0.5, 0.5]], "relaxed_in": "r²SCAN", "starting_structure": "a calculated one from the Open Quantum Materials Database"}, "values": {"magnetic_order": "ferromagnetic", "kind_of_order_is_decided_in_this_method": true, "net_moment_μB_per_formula_unit": 0.66, "magnetisation_T": 0.14, "site_moments_μB": {"Ti": -0.47, "Mn": 1.77, "Ru": 0.16}, "spin_polarisation_at_fermi_level_percent": -54, "list_of_orders": [{"order": "parallel spins", "energy_meV_per_magnetic_atom": 0}, {"order": "spins opposed in none of the Mn–Mn pairs at 3.03 Å, none at 4.29 Å and half at 6.09 Å", "energy_meV_per_magnetic_atom": 12.5}, {"order": "spins opposed in none of the Mn–Mn pairs at 3.03 Å, none at 4.29 Å and all at 6.09 Å", "energy_meV_per_magnetic_atom": 28}, {"order": "spins opposed in half of the Mn–Mn pairs at 3.03 Å, all at 4.29 Å and none at 6.09 Å (1.0 μB on Mn)", "energy_meV_per_magnetic_atom": 131}]}, "ground_state": {"method": "r²SCAN", "program": "dft", "energy_above_hull_meV_per_atom": 3}, "notes_on_the_results": {"notes": ["By their coarse meshes of k-points, the list's energies can be several meV off.", "The polarisation is averaged over about 0.1 eV, and is negative since it favours the minority spin.", "Learned potentials relaxed some other structures of this formula and put them higher, and DFT didn't calculate them, so one may still be lower.", "The opposed moments on Ti are too small to count in the order's name, and over 0.5 μB they would make it ferrimagnetic.", "This is the lowest state found from 14 collinear starts. The list's distances and energies, per Mn, are from rougher runs with fewer k-points, on the structure relaxed from parallel spins. With the two compared states relaxed and with the full k-points, the best other state of short period (spins opposed in none of the pairs at 3.03 Å, none at 4.29 Å and all at 6.09 Å) lies 19.2 meV per Mn higher. An order that turns over less often, as with two layers up and two down, or unevenly, as with one spin in four, lies closer to parallel spins, at +10.7 meV per Mn with the full k-points, but isn't counted as the best other state. The list leaves out further states, from +133 up."]}}